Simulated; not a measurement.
{"reaction": "[Zn(SMe)2]2 → 2 Zn(SMe)2", "what": "Splitting the dimer of bis(methanethiolato)zinc, in the gas", "ligands": {"SMe": "methanethiolato"}, "about": "Each species is calculated as one uncharged molecule in vacuum, in its lowest form found, whatever its form in a real solid, liquid or vapour. Molecules are chosen to fill series, and some have never been made.", "series": ["Splitting the dimer of Zn(SMe)Z, in the gas", "Splitting the dimer of ZnZ2, in the gas"], "method": {"program": "The DFT code, in Gaussian basis sets, with all electrons and scalar relativity (X2C).", "structures": "Shapes, conformers and spins were searched with the learned potential OrbMol-v2. The lowest few of each spin were then relaxed in PBE0-D3(BJ), which also gave the harmonic vibrations. That used x2c-TZVPPall on C and H, and the energies' basis on other atoms.", "energies": "Single points on those structures, each with a search for lower electronic states, in x2c-TZVPPall (quadruple zeta from K on) with added diffuse functions, and with no counterpoise correction. Open shells are unrestricted, and so is a singlet where that lowers it. Each species has the spin that is lowest in ωB97M-V, which is the main method. ωB97M(2) is a double hybrid.", "CCSD(T)": "On restricted Hartree–Fock orbitals, in x2c-TZVPPall, plus MP2's change on going to x2c-QZVPPall with added diffuse functions. Hf to Hg instead have cc-pwCVTZ-PP and cc-pwCVQZ-PP, with core potentials. The valence is correlated, with any shells just under it, and the rest is frozen. It isn't extrapolated to a complete basis.", "thermal_terms": "An ideal gas at 1 bar, of rigid rotors with PBE0-D3(BJ)'s unscaled harmonic vibrations. The entropy of modes under about 100 cm⁻¹ is damped by Grimme's formula. Only one conformer counts, so entropies and free energies of floppy molecules are rough. All the methods share these terms, and the spin–orbit shift.", "charges_and_bond_orders": "Intrinsic charges and spin populations come from the DFT code's own form of intrinsic atomic orbitals, and bond orders are Wiberg–Mayer indices in similar orbitals.", "spin_orbit_coupling": "Only degenerate radicals' first-order lowering is counted, from their PBE0 orbitals, or for a free atom from the DFT code's built-in PBE atom."}, "check_against_measurements": "This reaction counts as unchecked, as the check had too few cases like it. On 20 measured enthalpies of splitting dimers (halides of Li, Na, K, Al, Ga, In, Sn and Fe, and Al2Me6), ωB97M-V is off by a mean of 5 kJ/mol (3.1%), and passes the marks that were set beforehand.", "check_of_the_search": "Of 139 random reactions that were searched again, with 2.5 times the effort and other random starts, 0 of 263 species and 2 of 32 saddles came out over 4 kJ/mol lower. The largest fall in a barrier was 41 kJ/mol (13%). The reaction enthalpies moved by a mean of 0.1 kJ/mol (0.04%). That leaves out 1 whose repeat hadn't ended.", "products_less_reactants": {"enthalpy_at_298_K_kJ_per_mol": {"ωB97M-V": 131.6, "PBE0-D3(BJ)": 140.0, "r²SCAN-D4": 137.8, "ωB97M(2)": 136.7, "CCSD(T)": 137.7}, "agreement": "The 5 values agree on its sign. They span 8 kJ/mol, or 6% of ωB97M-V's.", "its_parts_kJ_per_mol": {"ωB97M-V electronic energy": 136.8, "spin–orbit shift": 0.0, "PBE0-D3(BJ) zero-point energy": -3.9, "heating to 298 K": -1.4}, "PBE0-D3(BJ)_entropy_at_298_K_J_per_mol_K": 188, "ωB97M-V_Gibbs_energy_at_1_bar_kJ_per_mol": {"298 K": 76, "500 K": 36, "700 K": -3}, "D3(BJ)_dispersion's_part_of_PBE0's_value_kJ_per_mol": 28.9}, "ceilings_on_the_rate": {"method": "A rough ceiling, as no path was searched: the equilibrium constant, times the rate at which the two products would rejoin if every collision of hard spheres 5 Å across did so, and at most kT/h. A barrier to rejoining, a change of spin or the need to line up makes the real rate lower, perhaps by powers of ten. It's the forward rate alone, in the high-pressure limit, so a small molecule at a reactor's pressure can be far slower, and a surface far faster. The rates aren't checked against measurements, and an error of 10 kJ/mol changes one 8-fold at 300 °C. The methods share their entropies, whose error can be tenfold too, and isn't in the spread.", "200 °C": {"log10_of_the_rate_per_s": {"ωB97M-V": 4.8, "PBE0-D3(BJ)": 3.9, "r²SCAN-D4": 4.1, "ωB97M(2)": 4.2, "CCSD(T)": 4.1}, "spread_across_methods_in_powers_of_ten": 0.9, "in_ωB97M-V": {"set_by": "the products' parting", "ΔH_kJ_per_mol": 129, "log10_of_the_prefactor_of_exp(−ΔH/RT)_per_s": 19.0}}, "300 °C": {"log10_of_the_rate_per_s": {"ωB97M-V": 7.3, "PBE0-D3(BJ)": 6.5, "r²SCAN-D4": 6.8, "ωB97M(2)": 6.9, "CCSD(T)": 6.8}, "spread_across_methods_in_powers_of_ten": 0.8, "in_ωB97M-V": {"set_by": "the products' parting", "ΔH_kJ_per_mol": 127, "log10_of_the_prefactor_of_exp(−ΔH/RT)_per_s": 18.9}}, "400 °C": {"log10_of_the_rate_per_s": {"ωB97M-V": 9.1, "PBE0-D3(BJ)": 8.4, "r²SCAN-D4": 8.6, "ωB97M(2)": 8.7, "CCSD(T)": 8.6}, "spread_across_methods_in_powers_of_ten": 0.7, "in_ωB97M-V": {"set_by": "the products' parting", "ΔH_kJ_per_mol": 125, "log10_of_the_prefactor_of_exp(−ΔH/RT)_per_s": 18.8}}}, "species": [{"species": "[Zn(SMe)2]2", "name": "bis(methanethiolato)zinc dimer", "formula": "C4H12S4Zn2", "spin": "singlet", "starts_relaxed": {"by the learned potential": 56, "by DFT, until clearly higher": 3}, "in_PBE0-D3(BJ)": {"bonds_to_the_centre": [{"ligand": "SMe", "count": 2, "distances_Å": {"Zn–S": 2.164}, "bond_order": 0.56, "relaxed_force_constant_N_per_m": 201, "ligand's_intrinsic_charge_e": -0.63}, {"ligand": "SMe", "count": 2, "binds": "bridging", "distances_Å": {"Zn–S": [2.322, 2.338]}, "sum_of_those_bonds'_orders": 0.61, "ligand's_intrinsic_charge_e": -0.6}], "angles_degrees": {"S–Zn–S": [94, 131, 133]}, "distance_between_the_centres_Å": 2.92, "bond_order_between_the_centres": 0.0, "centre's_charge_e": {"intrinsic": 1.24, "Bader": 0.89}, "dipole_moment_D": 0.36, "highest_filled_level_eV": -6.49, "orbital_gap_eV": 5.17, "zero_point_energy_kJ_per_mol": 413.6, "entropy_at_298_K_J_per_mol_K": 599, "strongest_harmonic_infrared_bands_[cm⁻¹,km/mol]": [[290, 59], [405, 102], [1467, 35], [1476, 52], [3062, 57]], "atoms_Å": "Zn 0.000 0.000 0.000; C 1.935 1.853 -1.566; S 0.428 0.893 -1.924; H 2.100 2.519 -2.411; H 1.824 2.457 -0.668; H 2.802 1.201 -1.463; C -1.647 -2.791 -0.646; S -1.532 -1.590 0.717; H -0.665 -3.085 -1.006; H -2.209 -2.335 -1.458; H -2.180 -3.668 -0.284; Zn 0.388 -2.162 1.923; C -0.029 -5.235 1.816; S 1.243 -4.085 2.430; H 0.209 -6.220 2.215; H -1.024 -4.956 2.159; H -0.019 -5.290 0.729; C 2.949 -0.105 1.564; S 1.189 0.015 2.013; H 3.098 -0.733 0.689; H 3.490 -0.526 2.408; H 3.318 0.898 1.360"}}, {"species": "Zn(SMe)2", "name": "bis(methanethiolato)zinc", "formula": "C2H6S2Zn", "spin": "singlet", "starts_relaxed": {"by the learned potential": 32, "by DFT, until clearly higher": 3}, "in_PBE0-D3(BJ)": {"bonds_to_the_centre": [{"ligand": "SMe", "count": 2, "distances_Å": {"Zn–S": 2.143}, "bond_order": 0.57, "relaxed_force_constant_N_per_m": 217, "ligand's_intrinsic_charge_e": -0.59}], "angles_degrees": {"S–Zn–S": [179]}, "centre's_charge_e": {"intrinsic": 1.18, "Bader": 0.84}, "dipole_moment_D": 1.91, "highest_filled_level_eV": -6.82, "orbital_gap_eV": 5.9, "zero_point_energy_kJ_per_mol": 204.9, "entropy_at_298_K_J_per_mol_K": 394, "strongest_harmonic_infrared_bands_[cm⁻¹,km/mol]": [[474, 66], [978, 18], [1347, 24], [1476, 28], [3068, 52]], "atoms_Å": "Zn 0.000 0.000 0.000; C 2.584 -0.937 -1.425; S 1.575 -1.454 0.005; H 2.019 -0.985 -2.353; H 2.993 0.062 -1.290; H 3.410 -1.644 -1.485; C -0.959 2.722 1.114; S -1.598 1.427 -0.002; H -0.787 2.338 2.118; H -0.047 3.173 0.728; H -1.730 3.489 1.163"}}], "notes_on_the_results": {"remarks": ["The dimer is bridged by 2 SMe."]}, "run_times": ["search over shapes, conformers and spins, with the learned potential OrbMol-v2, 2 runs (11 to 22 atoms): 34 to 215 s each on 4 vCPUs (AMD EPYC).", "PBE0-D3(BJ) relaxations and vibrations, in the DFT code (22 atoms): 540 s on 16 vCPUs (AMD EPYC).", "single points in four functionals, with PBE0's charges and bond orders, in the DFT code (22 atoms): 108 s on 16 vCPUs (AMD EPYC).", "PBE0-D3(BJ) relaxations and vibrations, in the DFT code (11 atoms): 208 s on 4 vCPUs (AMD EPYC).", "single points in four functionals, with PBE0's charges and bond orders, in the DFT code (11 atoms): 108 s on 4 vCPUs (AMD EPYC).", "CCSD(T) in a triple-zeta basis, and MP2 in a quadruple-zeta one, in the DFT code (22 atoms): 40 s on one H100.", "CCSD(T) in a triple-zeta basis, and MP2 in a quadruple-zeta one, in the DFT code (11 atoms): 63 s on 16 vCPUs (AMD EPYC)."]}